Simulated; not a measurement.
{"formula": "Mn7GaN2", "space_group": "P4/mmm", "property": "relaxed structure and formation energy", "method": {"name": "r²SCAN", "program": "dft", "known_error": "On magnetic metals in our tests, it missed measured formation enthalpies by 0.08 eV per atom and volumes by 2% on average. Its competing phases and elements may have used one too. Put on one zero, their energies agreed within 0.13 meV per atom in nine of ten, but about one magnetic run in fifty ended in another state."}, "notes": ["A learned potential took the relaxation's first steps, and DFT finished it. No distortion of lower symmetry was looked for, except any that an order of spins or orbitals brings, so the crystal may be unstable against one.", "The hull is built from a list of measured and predicted phases of these elements, in the same method. Most of those were relaxed by a learned potential and then loosely by DFT, which in a few left the potential's cell as it was.", "In our tests the cohesive energies of 22 transition metals missed by 0.4 eV per atom on average, and a compound carries its elements' errors in proportion.", "The states at the Fermi level are averaged over about 0.1 eV.", "A label such as Mn1 counts that element's sites, in the structure's order.", "Our list of phases has no other structure of this formula, so none was compared.", "r²SCAN can give a metal moments that are too large, or that the real one lacks, and can choose the wrong order.", "r²SCAN's large moments on Mn made several metals' volumes over 5% too large in our tests."], "caution": "Some of these results are doubtful; see the notes after them.", "values": {"formation_energy_eV_per_atom": -0.362, "energy_above_hull_meV_per_atom": 3, "cohesive_energy_eV_per_atom": 3.86, "band_gap_eV": 0.0, "states_at_fermi_level_per_eV_per_atom": 0.45, "unenhanced_sommerfeld_coefficient_mJ_per_K2_per_mol_of_atoms": 1.06, "density_g_per_cm3": 6.43, "volume_Å3_per_atom": 12.46, "magnetic_order": "ferrimagnetic", "kind_of_order_is_decided_in_this_method": false, "net_moment_μB_per_formula_unit": 9.87, "dimensions_of_bonding": 3, "is_polar": false, "nearest_neighbours_Å": {"Mn–N": 1.93, "Mn–Ga": 2.76, "Mn–Mn": 2.76}, "neighbours": {"Mn1": "2 N at 1.96 Å (180° apart) and 12 Mn (8 at 2.82 and 4 at 2.83 Å)", "Mn2": "2 N at 1.93 Å (180° apart), 8 Mn at 2.76 Å and 4 Ga at 2.83 Å", "Mn3": "12 Mn (8 at 2.82 and 4 at 2.83 Å) [cuboctahedron]", "Mn4": "2 N at 2.00 Å (178° apart), 10 Mn (2 at 2.76, 4 at 2.82 and 4 at 2.83 Å) and 2 Ga at 2.76 Å", "Ga": "12 Mn (8 at 2.76 and 4 at 2.83 Å) [cuboctahedron]", "N": "6 Mn (1 at 1.93, 1 at 1.96 and 4 at 2.00 Å) [NMn₆ octahedron]"}, "shortest_distances_of_other_pairs_Å": {"Ga–Ga": 4.0}, "lowest_mixture_of_other_formulas": [{"formula": "Mn3Ga", "space_group": "I4/mmm", "share_of_atoms": 0.4, "formation_energy_eV_per_atom": -0.172, "structure_is_from": "the Materials Project"}, {"formula": "Mn3N2", "space_group": "I4/mmm", "share_of_atoms": 0.4, "formation_energy_eV_per_atom": -0.585, "structure_is_from": "the Materials Project"}, {"formula": "Mn4N", "space_group": "Pm-3m", "share_of_atoms": 0.2, "formation_energy_eV_per_atom": -0.31, "structure_is_from": "the Materials Project"}], "energy_above_that_mixture_meV_per_atom": 3}, "measured": ["Measured on Mn3.5Ga0.5N (alloy, perovskite, Pm-3m): saturation moment per atom 0.143 μB (0 K)."], "structure": {"cell": {"a": 4, "c": 7.788}, "sites": [["Mn", "1a", 0, 0, 0], ["Mn", "1b", 0, 0, 0.5], ["Mn", "1c", 0.5, 0.5, 0], ["Mn", "4i", 0, 0.5, 0.2561], ["Ga", "1d", 0.5, 0.5, 0.5], ["N", "2g", 0, 0, 0.2521]], "relaxed_in": "r²SCAN", "before_relaxation": {"source": "a calculated one, made by putting other elements into a structure from the Materials Project or the Crystallography Open Database and relaxing it with the learned potential PET-OMat", "space_group": "P4/mmm", "cell": {"a": 3.752, "c": 7.605}, "sites": [["Mn", "1a", 0, 0, 0], ["Mn", "1b", 0, 0, 0.5], ["Mn", "1c", 0.5, 0.5, 0], ["Mn", "4i", 0, 0.5, 0.2348], ["Ga", "1d", 0.5, 0.5, 0.5], ["N", "2g", 0, 0, 0.2488]]}}, "notes_on_the_results": {"notes": ["The formation energy is relative to antiferromagnetic δ-Mn (lower in r²SCAN than its usual form), α-Ga and N₂ molecules.", "The magnetic order is undecided, since the lowest states are too close to rank with confidence."]}, "run_times": {"relaxation_and_ground_state": ["The learned potential PET-OMat, first guess at the structure, which DFT may not use (10 atoms): 10 s on 4 vCPUs (AMD EPYC).", "r²SCAN single point, 31 runs (10 atoms, spin-polarised): from 11 s (100 k-points) to 47 s (384 k-points, light settings) on 4 vCPUs (AMD EPYC), summing to 12 min.", "r²SCAN single point, 12 runs (spin-polarised): from 13 s (20 atoms, 192 k-points, light settings) to 27 s (20 atoms, 200 k-points, light settings) on 16 vCPUs (AMD EPYC), summing to 3.4 min.", "r²SCAN relaxation, 8 runs (spin-polarised): from 11 s (10 atoms, 294 k-points, 3 steps) to 39 s (20 atoms, 196 k-points, 7 steps) on 16 vCPUs (AMD EPYC), summing to 2.8 min.", "r²SCAN single point with band energies (10 atoms, 810 k-points, bands at 178 k-points, spin-polarised): 19 s on 16 vCPUs (AMD EPYC).", "Together these used 2.5 vCPU-hours."]}}